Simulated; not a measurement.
{"material": "amorphous Ge₂₃Se₄₂Te₃₅", "nominal_atomic_percent": {"Ge": 23.0, "Se": 42.0, "Te": 35.0}, "how_its_cells_were_made": "A learned potential (a NEP) cooled 6 melts of about 100 atoms (starting temperature 1200 K) at 0.7 K/ps, under 0.3 GPa, and another, PET-MAD, annealed them. VASP, in r²SCAN+rVV10 without spin, then relaxed each glass's atoms and volume at 0 K. The melts were cooled under a load, which was chosen to bring six trial glasses near their measured densities. So fast a quench leaves more disorder than a real glass has, and the composition may really crystallise or unmix.", "cell": "Number 6 of 6. One cell's values scatter about the glass's.", "atoms_in_the_cell": {"Ge": 23, "Se": 42, "Te": 35}, "structure": {"method": "A learned potential's quench, last relaxed in r²SCAN+rVV10 by our DFT code.", "cubic_cell_side_angstrom": 14.802, "positions_angstrom": {"Ge": [[14.08, 3.46, 13.15], [12.19, 1.7, 10.66], [13.7, 10.29, 1.07], [7.47, 12.79, 8.28], [3.53, 6.49, 3.74], [10.19, 11.06, 10.41], [13.5, 9.08, 5.18], [11.5, 3.43, 7.42], [1.64, 7.6, 6.54], [2.13, 11.33, 11.2], [4.98, 0.54, 6.6], [3.43, 2.95, 8.67], [6.81, 8.34, 4.09], [8.86, 8.3, 10.28], [1.81, 8.41, 9.42], [12.99, 12.49, 6.05], [12.01, 0.72, 14.44], [13.32, 10.5, 12.24], [2.49, 3.04, 11.64], [7.18, 10.57, 6.16], [0.12, 14.03, 1.44], [13.61, 0.38, 7.72], [13.61, 7.29, 13.6]], "Se": [[9.54, 9.62, 12.18], [14.09, 0.42, 10.03], [11.58, 14.03, 7.2], [0.59, 11.36, 12.99], [5.98, 10.96, 8.18], [3.93, 9.88, 11.77], [12.37, 11.97, 10.65], [9.94, 9.56, 8.58], [0.43, 5.49, 13.57], [6.31, 0.04, 8.58], [5.54, 6.52, 5.0], [4.85, 4.43, 7.52], [2.74, 1.3, 7.1], [4.65, 13.46, 5.22], [8.84, 13.04, 10.23], [8.4, 8.55, 5.86], [5.66, 10.4, 4.36], [1.82, 5.66, 5.21], [8.68, 12.41, 6.28], [12.93, 6.75, 5.3], [4.19, 1.74, 10.59], [2.97, 13.53, 11.06], [10.47, 1.94, 9.0], [1.05, 9.5, 5.16], [0.07, 7.21, 8.26], [3.57, 8.13, 7.78], [10.9, 0.51, 12.3], [13.72, 2.65, 6.92], [12.2, 12.52, 3.8], [0.6, 11.72, 1.91], [0.16, 8.38, 0.44], [1.04, 10.65, 9.24], [1.65, 4.15, 9.73], [12.03, 10.71, 14.27], [12.85, 3.92, 11.18], [12.65, 10.32, 6.98], [13.38, 8.26, 11.43], [13.86, 14.09, 14.1], [2.41, 14.72, 1.13], [0.93, 1.77, 12.91], [12.65, 2.96, 0.16], [6.52, 8.52, 10.24]], "Te": [[3.95, 4.31, 13.43], [8.05, 8.05, 1.87], [10.39, 0.12, 1.54], [7.99, 13.96, 0.25], [11.94, 9.93, 3.12], [2.85, 1.48, 3.11], [2.94, 8.73, 2.56], [7.3, 4.87, 8.7], [7.96, 5.18, 0.05], [7.57, 3.54, 2.3], [7.24, 1.62, 12.53], [3.42, 4.87, 1.72], [8.67, 4.9, 4.42], [8.65, 11.45, 1.4], [5.19, 12.63, 14.32], [4.04, 7.33, 0.4], [9.31, 3.26, 13.44], [0.5, 13.55, 6.65], [9.64, 5.75, 10.47], [11.29, 5.95, 8.18], [6.64, 7.07, 12.36], [5.83, 4.73, 11.07], [2.48, 7.77, 11.85], [5.35, 1.95, 14.39], [6.29, 2.54, 5.58], [5.4, 13.0, 11.58], [13.69, 0.54, 3.32], [14.16, 6.24, 3.12], [10.9, 3.26, 4.89], [7.93, 0.65, 4.29], [6.45, 10.1, 0.33], [11.23, 6.58, 14.28], [11.52, 6.84, 2.22], [0.46, 2.8, 2.92], [5.88, 14.19, 2.99]]}}, "density": {"method": "The volume that VASP's r²SCAN+rVV10 gave after the learned potential's quench.", "known_error": "It was about 4% under the measured density in 32 chalcogenide glasses and films.", "g_per_cm3": 4.84}, "thermal_conductivity": {"method": "Calculated by the harmonic theory of Allen and Feldman, in r²SCAN+rVV10 without spin, by our plane-wave PAW DFT code. That relaxed the cell's atoms again at its volume, to 0.003 eV/Å, and found its force constants by perturbation theory, at 300 eV and Γ. They were interpolated to 4×4×4 wavevectors, with the long-ranged forces of the Born charges. A mode's diffusivity sums its couplings to the others by the heat flux, and we gave that sum's delta function a Gaussian's standard deviation of 0.33 meV, which is four spacings of the lower half of the modes. The modes have Bose–Einstein statistics, and the structure is frozen at every temperature. Anharmonicity, the long free paths of sound waves, any electrons' heat and a film's interfaces are left out.", "known_error": "It usually reads low, and it failed its check on changes. For about 35 chalcogenide glasses and films at room temperature, it gave a median of about 0.75 of the measured value, and 0.6 to 1.15 for eight in ten. Most bulk selenides read about 0.7, as did Ge₂Sb₂Te₅, the best-measured film, while one laboratory's films and two Te-rich glasses mostly read high. It followed the changes among bulk Ge–Ga–Se glasses, but among like tellurides it did worse than assuming none. Other temperatures are unchecked, and many such glasses soften or crystallise below 600 K.", "at_300_k_w_per_m_k": 0.133, "along_x_y_and_z_at_300_k_w_per_m_k": [0.111, 0.142, 0.144], "by_temperature_w_per_m_k": {"100 K": 0.123, "150 K": 0.128, "200 K": 0.131, "250 K": 0.132, "300 K": 0.133, "400 K": 0.133, "500 K": 0.134, "600 K": 0.134}}, "dielectric_response": {"method": "Perturbation theory in r²SCAN+rVV10 by our DFT code, on one shifted k-point, with the ions' part from the harmonic modes at Γ. One soft mode can dominate that part in a cell.", "known_error": "These weren't checked against measurements, and defect levels in a quenched cell's gap can inflate them. In 99 chalcogenide cells the electronic constant was a median 6% above that of a method in VASP, and the static one 9%. In this cell, the program warned that the k-points may be too few for this response.", "electronic_dielectric_constant": 10.2, "static_dielectric_constant": 17.2, "mean_born_charges_e": {"Ge": 2.51, "Se": -1.44, "Te": 0.07}}, "run_times": ["r²SCAN+rVV10 relaxation, perturbation theory with a field and Allen–Feldman sums in our DFT code (100 atoms): 1,142 s on 16 vCPUs (AMD EPYC)."]}